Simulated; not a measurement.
{"formula": "ZrFeSn", "space_group": "P-62m", "property": "relaxed structure and formation energy", "method": {"name": "r²SCAN", "program": "dft", "known_error": "On magnetic metals in our tests, it missed measured formation enthalpies by 0.08 eV per atom and volumes by 2% on average. Its competing phases and elements may have used any of our builds. Put on one zero, their energies agreed within 0.13 meV per atom in nine of ten, but about one magnetic run in fifty ended in another state."}, "notes": ["A learned potential took the relaxation's first steps, and DFT finished it. No distortion of lower symmetry was looked for, except any that an order of spins or orbitals brings, so the crystal may be unstable against one.", "The values with spin–orbit coupling rest on a further run, with no atom moved and the spins started along c. All the others leave it out.", "The hull is built from a list of measured and predicted phases of these elements, in the same method. Most of those were relaxed by a learned potential and then loosely by DFT, which in a few left the potential's cell as it was.", "In our tests the cohesive energies of 22 transition metals missed by 0.4 eV per atom on average, and a compound carries its elements' errors in proportion.", "The states at the Fermi level are averaged over about 0.1 eV.", "A label such as Fe1 counts that element's sites, in the structure's order.", "r²SCAN puts the magnetic metals Cr, Fe and Co too low in energy beside many of their compounds, so one that has been made can seem unstable, most of all where that element is among its competing phases. In our tests, the formation energies of CoSb, Co₂P, Zr₂Co, HfCo₂, FeGe, FeSi and Cr₃Si lay about 0.1 to 0.2 eV per atom above measured ones, but those of Pt's alloys with Cr or Fe (CrPt₃, FePt, FePt₃ and Fe₃Pt) lay about as far below. r²SCAN puts grey tin, the reference for Sn, about 0.1 eV per atom too far below white tin, the metal (against the real difference in Mehl et al., arXiv:2010.07168). So a metal's formation energy can be about 0.1 eV too high for each Sn atom, as our fit to measured intermetallics also finds, with a wide scatter. That changes its energy above the hull only where elemental Sn is a competing phase.", "r²SCAN can give a metal moments that are too large, or that the real one lacks, and can choose the wrong order."], "caution": "Some of these results are doubtful; see the notes after them.", "values": {"formation_energy_eV_per_atom": -0.255, "energy_above_hull_meV_per_atom": 142, "cohesive_energy_eV_per_atom": 4.79, "band_gap_eV": 0.0, "states_at_fermi_level_per_eV_per_atom": 0.44, "unenhanced_sommerfeld_coefficient_mJ_per_K2_per_mol_of_atoms": 1.05, "density_g_per_cm3": 8.08, "volume_Å3_per_atom": 18.2, "magnetic_order": "antiferromagnetic", "kind_of_order_is_decided_in_this_method": false, "net_moment_μB_per_formula_unit": 0.0, "formation_energy_with_spin_orbit_eV_per_atom": -0.256, "band_gap_with_spin_orbit_eV": 0.0, "states_at_fermi_level_with_spin_orbit_per_eV_per_atom": 0.45, "dimensions_of_bonding": 3, "is_polar": false, "nearest_neighbours_Å": {"Fe–Sn": 2.67, "Zr–Fe": 2.86}, "neighbours": {"Zr": "5 Fe (1 at 2.86 and 4 at 2.87 Å), 6 Sn (2 at 3.04 and 4 at 3.09 Å) and 2 Zr at 3.50 Å", "Fe1": "6 Sn at 2.67 Å and 3 Zr at 2.86 Å", "Fe2": "3 Sn at 2.70 Å and 6 Zr at 2.87 Å", "Sn": "4 Fe (2 at 2.67 and 2 at 2.70 Å) and 6 Zr (2 at 3.04 and 4 at 3.09 Å)"}, "shortest_distances_of_other_pairs_Å": {"Sn–Sn": 3.49, "Fe–Fe": 3.5}, "lowest_mixture_of_other_formulas": [{"formula": "Zr5Sn4", "space_group": "P6_3/mcm", "share_of_atoms": 0.5, "formation_energy_eV_per_atom": -0.65, "structure_is_from": "the Materials Project"}, {"formula": "Fe", "share_of_atoms": 0.333}, {"formula": "ZrSn2", "space_group": "Fddd", "share_of_atoms": 0.167, "formation_energy_eV_per_atom": -0.434, "structure_is_from": "the Materials Project"}], "energy_above_that_mixture_meV_per_atom": 142}, "structure": {"cell": {"a": 7.355, "c": 3.497}, "sites": [["Zr", "3f", 0.3886, 0, 0], ["Fe", "1a", 0, 0, 0], ["Fe", "2d", "1/3", "2/3", 0.5], ["Sn", "3g", 0.7263, 0, 0.5]], "relaxed_in": "r²SCAN", "before_relaxation": {"source": "a calculated one from the Alexandria database", "space_group": "P-62m", "cell": {"a": 7.341, "c": 3.464}, "sites": [["Zr", "3f", 0.3946, 0, 0], ["Fe", "1a", 0, 0, 0], ["Fe", "2d", "1/3", "2/3", 0.5], ["Sn", "3g", 0.7277, 0, 0.5]]}}, "notes_on_the_results": {"notes": ["The formation energy is relative to ω-Zr (lower in r²SCAN than its usual form), ferromagnetic bcc Fe and grey Sn.", "Another structure of this formula, one built by analogy with a form of ZrFeSi, in space group Pnma, lies 49 meV per atom below the crystal. That structure has a formation energy of −0.303 eV per atom and 19.1 Å³ per atom, and is listed with 12 atoms in its primitive cell. On its own mesh of k-points, that structure's gap is zero in r²SCAN.", "The relaxed crystal is itself among the listed phases, one built by analogy with a form of ZrCoSn.", "The magnetic order is undecided, since the lowest states are too close to rank with confidence.", "In its magnetic order, a distortion shifts atoms by up to 0.04 Å, which is averaged out in the structure that is given."]}, "run_times": {"relaxation_and_ground_state": ["The learned potential PET-OMat, first guess at the structure, which DFT may not use (9 atoms): 8 s on 4 vCPUs (Intel Xeon).", "r²SCAN single point, 5 runs (9 atoms, spin-polarised): from 61 s (112 k-points) to 2.2 min (324 k-points, light settings) on 4 vCPUs (Intel Xeon), summing to 7.9 min.", "r²SCAN relaxation, 5 runs (spin-polarised): from 15 s (9 atoms, 275 k-points, 5 steps) to 47 s (18 atoms, 165 k-points, 6 steps) on 16 vCPUs, summing to 2.5 min.", "r²SCAN single point, 10 runs (9 atoms): from 17 s (396 k-points, light settings) to 70 s (686 k-points, spin-polarised) on 4 vCPUs (Intel Xeon), summing to 6.3 min.", "r²SCAN single point, 10 runs (18 atoms, spin-polarised): from 14 s (6×6×6 k-mesh, light settings) to 33 s (264 k-points) on 16 vCPUs, summing to 3.7 min.", "r²SCAN relaxation (9 atoms, 275 k-points, spin-polarised, 7 steps): 1.8 min on 16 vCPUs (Intel Xeon).", "r²SCAN single point with band energies (18 atoms, 264 k-points, bands at 158 k-points, spin-polarised): 2.5 min on 16 vCPUs (Intel Xeon).", "r²SCAN single point with density of states (18 atoms, 72 k-points, 576-point k-mesh for the density of states, spin-polarised): 44 s on 16 vCPUs (AMD EPYC).", "r²SCAN+SOC single point with density of states (18 atoms, 72 k-points, 576-point k-mesh for the density of states): 2.4 min on 16 vCPUs (AMD EPYC).", "Together these used 4.6 vCPU-hours."]}}